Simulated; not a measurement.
{"formula": "WMo", "space_group": "Fd-3m", "property": "surface energy and work function", "of": {"face": "(1 0 0)", "termination": "half a plane of WMo, with WMo at 1.58 Å beneath it as cut"}, "method": {"name": "r²SCAN on a slab", "program": "dft", "known_error": "In our r²SCAN tests, work functions were 0.2 eV too low on average and up to 0.7 (37 faces of 16 crystals), and five elements' mean surface energies within 21% of measurement; compounds' are untested."}, "notes": ["The surface stress is rough: in our test on one face of a metal, it went from 0.8 to 1.9 N/m with the mesh and the thickness.", "The cut leaves half of one plane on each side, and a face that ends in a whole plane can have very different values.", "The cut breaks 50.1 W–Mo (2.74 to 3.16 Å), 10.0 Mo–Mo (2.74 Å) and 10.0 W–W (2.74 Å) bonds per nm², for the two new faces together.", "The slab is bare and stoichiometric. A learned potential (PET-OMat) chose its cut and starting positions, from which r²SCAN relaxed it. A reconstruction may have been missed, and no other thickness was tried.", "The values leave out spin–orbit coupling."], "values": {"surface_energy_J_per_m2": 3.9, "work_function_eV": 3.71, "tensile_surface_stress_averaged_over_directions_N_per_m": 3.3, "outer_atoms_move_out_from_slab_middle_A": {"Mo": -0.27, "W": -0.28}}, "structure": {"origin_choice": 2, "cell": {"a": 6.32}, "sites": [["W", "8a", 0.125, 0.125, 0.125], ["Mo", "8b", 0.375, 0.375, 0.375]], "relaxed_in": "r²SCAN", "starting_structure": "an ordered model of a disordered alloy, made by putting other elements into a structure from the Materials Project or the Crystallography Open Database and relaxing it with the learned potential PET-OMat", "slab": {"atoms": 40, "thickness_A": 15.8, "surface_cell": {"a": 6.32, "b": 6.32, "gamma": 90.0}}}, "ground_state": {"method": "r²SCAN", "program": "dft", "energy_above_hull_meV_per_atom": 7, "magnetic_order": "none"}, "notes_on_the_results": {"notes": ["Another cut of this face gives 3.96 J/m².", "The remaining notes are on the crystal's structure and ground state.", "The crystal lies 7 meV per atom above another structure of this formula, one from OQMD in space group Pm-3m."]}, "run_times": {"this_property": ["The learned potential PET-OMat, first guess at the structure, which DFT may not use (4 atoms): 9 s on 4 vCPUs (Intel Xeon).", "The learned potential PET-OMat, screening and relaxations of candidate slabs, 3 runs (at most 112 atoms): from 18 s (1 face) to 77 s (8 faces) on 16 vCPUs, summing to 2.0 min.", "r²SCAN relaxation in a fixed cell, 4 runs (cell with vacuum): from 8 s (16 atoms, 81 k-points, 7 steps) to 66 s (40 atoms, 36 k-points, 5 steps) on 16 vCPUs (AMD EPYC), summing to 2.0 min.", "r²SCAN single point, 4 runs (cell with vacuum): from 8 s (16 atoms, 169 k-points) to 59 s (40 atoms, 81 k-points) on 16 vCPUs (AMD EPYC), summing to 2.2 min.", "r²SCAN single point, 4 runs: from 17 s (4 atoms, 3,549 k-points) to 49 s (4 atoms, 3,393 k-points) on 4 vCPUs, summing to 2.2 min.", "Together these used 1.8 vCPU-hours.", "These runs were for 4 cuts of its faces together."]}}